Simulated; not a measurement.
{"step": "CCHCH2CCCH2CH2CHO* → CCHCH2CCCH2CH2CO* + H*", "face": "Ru(0001)", "about": "Part of a network of reactions for the thermal atomic layer deposition of Ru on itself. The slab was cut from the crystal at rev-vdW-DF2's lattice (a = 2.711, c = 4.276 Å), and is 6.4 Å thick, with its lowest 50% of atoms held. In rev-vdW-DF2's tests of this slab with Cl, CO and an adatom, a finer k-mesh than the energies' moved an energy of adsorption by up to 0.01 eV (0.5%), a wider cell (where the site was the same) by 0.01 eV (0.6%), and more held layers by 0.07 eV (3.3%), where the percentages are of those energies' mean size.", "method": "Plane-wave PAW DFT in our DFT code. rev-vdW-DF2 made the structures and vibrations, from starts that learned potentials proposed, and r²SCAN+rVV10, optB88-vdW and RPBE are single points on those structures. optB88-vdW is close kin to rev-vdW-DF2, so their agreement shows little, and RPBE has no dispersion, so it binds large fragments too weakly. A star marks what is adsorbed. Each fragment is alone in its cell on a clean face, where a film that grows is crowded and rough. Energies are electronic, with no zero-point energy unless they say so. The slab is Ru64, with its lowest 32 atoms held, in a cell of 1.02 nm² by 25 Å, with a dipole correction. Its k-mesh is 2×2 shifted for structures and 3×3 shifted for energies, which are extrapolated from a Gaussian smearing of 0.2 eV. Each energy had a search for lower electronic states. rev-vdW-DF2's also tested for a magnet, and the other methods have spin only where it found one. Wavenumbers are with the slab held still, so by the reduced mass the stretch of a bond to one of its atoms is too low, by up to about half where that atom is much the lighter. Reactants and products are each at their lowest found, and apart, from runs that aren't among those timed here. Atoms count as bonded within 1.22 times the sum of their covalent radii plus 0.1 Å, and hollows of different stacking aren't told apart.", "search": "The learned potential PET-MAD began 18 scans and 40 guesses with the bonds half made, and refined the lowest, which it also tried at 24 other places. Another learned potential climbed from 32 copies of the lowest tops. DFT tried 3 of the lowest paths, and a lower one may exist. Moves between sites and conformers are taken to be faster than the step. One calculator jumped between all these structures, which is the likely cause of any warning on its trajectory's energy.", "known_errors": ["Against 15 barriers of small molecules on Ru, Rh, Ir and NiAl, derived from measurements (three are those of functionals that match molecular beams, one of them RPBE), the mean absolute error was 0.41 eV (46% of the mean size) in rev-vdW-DF2, 0.50 (55%) in r²SCAN+rVV10, 0.35 (39%) in optB88-vdW and 0.16 (18%) in RPBE. On average rev-vdW-DF2 put the 7 from the gas 0.56 eV (77%) too low, the 5 splittings on the surface 0.29 eV (31%) too low and the 3 recombinations 0.28 eV (22%) too high. In rev-vdW-DF2, 29 differences between them of over 0.2 eV (0.87 on average) were 58% off, and 86% had the right sign. So rev-vdW-DF2 missed our pass mark (0.2 eV and 25%, with differences under 50% off and 85% right in sign). RPBE met it. Trends between faces are barely tested. No measured case had a halogen, a precursor or a large ligand, or was on Mo or a silicide.", "A random 162 steps were searched again on PET-MAD alone, about three times as hard and from another seed. In rev-vdW-DF2 its top was over 0.1 eV lower (about 14% of a typical barrier) in 24, and that much higher in 11. Only 10 of the lower ones were converged saddles that lead to the products, and those were at most 0.5 eV lower.", "As a test of the program alone, VASP made r²SCAN+rVV10 single points on the same structures for 1099 steps of smaller fragments without spin. Its barriers differed from our DFT code's by a mean 0.004 eV (0.6% of their mean size), and by at most 0.03."], "outcome": "The top is a saddle that was converged on DFT's forces, with a negative curvature along its mode. DFT relaxations from its two sides gave the structures before and after it. Those could stop at 0.05 eV/Å, so either may be a shelf and no true minimum.", "top_above_the_reactants_eV": {"rev-vdW-DF2": 0.27, "r²SCAN+rVV10": 0.23, "optB88-vdW": 0.4, "RPBE": 0.29, "range": "0.17 eV, 57% of their mean size (0.17 eV without RPBE)"}, "reaction_energy_eV": {"rev-vdW-DF2": -0.48, "r²SCAN+rVV10": -0.54, "optB88-vdW": -0.44, "RPBE": -0.59, "range": "0.15 eV, 29% of their mean size (0.10 eV without RPBE)", "signs": "agree"}, "rates": {"about": "By transition-state theory, at kT/h over the highest in free energy of the top and the two sides, with no tunnelling, diffusion or count of equivalent paths. Where two fragments meet, a constant is per site, and is to be multiplied by both coverages. The adsorbate's atoms vibrate harmonically on a rigid slab, with imaginary modes and those under 50 cm⁻¹ raised to that, which understates the entropy of what is loosely bound.", "°C": [200, 300, 400], "forward": {"rev-vdW-DF2_zero_point_change_to_the_top_eV": -0.17, "rev-vdW-DF2_prefactor_over_the_top_at_300_°C_per_s": "2.1e+13", "log10_rate_constant_per_s": {"rev-vdW-DF2": [12.1, 12.4, 12.6], "r²SCAN+rVV10": [12.5, 12.7, 12.9], "optB88-vdW": [10.7, 11.3, 11.6], "RPBE": [11.8, 12.2, 12.4], "range": [1.8, 1.4, 1.3], "range_without_RPBE": [1.8, 1.4, 1.3]}}, "backward": {"rev-vdW-DF2_zero_point_change_to_the_top_eV": -0.06, "rev-vdW-DF2_prefactor_over_the_top_at_300_°C_per_s": "8.9e+12", "log10_rate_constant_per_s": {"rev-vdW-DF2": [5.6, 6.9, 7.9], "r²SCAN+rVV10": [5.3, 6.7, 7.7], "optB88-vdW": [4.6, 6.1, 7.2], "RPBE": [4.2, 5.8, 6.9], "range": [1.4, 1.1, 1.0], "range_without_RPBE": [1.0, 0.8, 0.7]}}}, "in_rev-vdW-DF2": {"apart": {"CCHCH2CCCH2CH2CHO*": "C to 3 Ru; C to 1 Ru (×2); C to 2 Ru (×2); O to 2 Ru", "CCHCH2CCCH2CH2CO*": "C to 3 Ru; C to 1 Ru (×2); C to 2 Ru (×2); O to 1 Ru", "H*": "H to 3 Ru"}, "along_the_path": {"before": {"eV_against_the_top_on_the_structures_mesh": -0.13, "parting_C15–H16_Å": 1.18, "bonded": "C to 3 Ru; C to 1 Ru; C to 2 Ru (×3); H to 1 Ru; O to 2 Ru"}, "top": {"eV_against_the_top_on_the_structures_mesh": 0.0, "parting_C15–H16_Å": 1.55, "bonded": "C to 3 Ru (×3); C to 1 Ru; C to 2 Ru; H to 1 Ru; O to 1 Ru"}, "after": {"eV_against_the_top_on_the_structures_mesh": -0.48, "parting_C15–H16_Å": 2.99, "bonded": "C to 3 Ru (×3); C to 1 Ru; C to 2 Ru; H to 3 Ru; O to 1 Ru"}}, "at_the_top": {"bonds_to_the_slab_Å": {"C1–Ru(s)": [1.98, 2.04, 2.08], "C2–Ru(s)": [2.33], "C7–Ru(s)": [2.06, 2.25, 2.25], "C8–Ru(s)": [2.13, 2.25, 2.3], "C15–Ru(s)": [2.16, 2.22], "H16–Ru(s)": [1.68], "O17–Ru(s)": [2.09]}, "own_bonds_Å": {"C1–C2": 1.41, "C2–C4": 1.53, "C4–C7": 1.54, "C7–C8": 1.43, "C8–C9": 1.52, "C9–C12": 1.53, "C12–C15": 1.53, "C15–O17": 1.32}, "bader_charge_e": -1.61, "bader_charges_e": {"C1": -0.49, "C2": -0.09, "C4": 0.05, "C7": -0.36, "C8": -0.34, "C9": 0.06, "C12": 0.05, "C15": 0.45, "O17": -1.03}, "work_function_eV": {"clean": 5.3, "with_it": 4.36}, "d_band_centre_of_the_bonded_atoms_when_clean_eV": -1.46, "largest_move_of_a_slab_atom_Å": 0.13, "wavenumbers_cm-1": "608i 113 133 177 181 197 242 263 280 312 338 370 397 416 487 513 540 589 599 633 661 741 777 826 894 901 926 947 1003 1027 1103 1118 1147 1178 1203 1206 1236 1274 1291 1343 1396 1401 1410 1810 2876 2901 2908 2935 2946 2955 3026", "structure_Å": "C1 0.00 0.00 1.31; C2 -0.46 0.94 2.25; H3 0.22 1.43 2.95; C4 -1.93 0.82 2.66; H5 -2.02 0.31 3.64; H6 -2.39 1.82 2.79; C7 -2.61 -0.01 1.56; C8 -2.90 -1.40 1.66; C9 -2.94 -2.17 2.97; H10 -3.41 -1.54 3.75; H11 -1.90 -2.37 3.29; C12 -3.70 -3.50 2.87; H13 -4.77 -3.31 2.65; H14 -3.64 -4.05 3.82; C15 -3.11 -4.35 1.74; H16 -4.17 -5.49 1.75; O17 -1.93 -4.87 1.98; Ru(s) -1.42 -0.80 0.08; Ru(s) 1.37 -0.76 0.09; Ru(s) -0.09 1.66 0.07; Ru(s) -4.15 -0.72 0.09; Ru(s) -2.81 1.64 0.04; Ru(s) -2.82 -3.04 0.05; Ru(s) -4.15 -5.39 0.07; Ru(s) -1.40 -5.43 0.03"}}, "run_times": ["a search for a fragment's poses with the learned potential PET-MAD (81 atoms): 575 s on 16 vCPUs (AMD EPYC).", "a search for a step's saddles with the learned potential PET-MAD (81 atoms): 594 s on 16 vCPUs (Intel Xeon).", "rev-vdW-DF2 search for a saddle and its ends in our DFT code, with the learned potential PET-MAD choosing the steps (81 atoms): 721 s on 16 vCPUs (AMD EPYC).", "rev-vdW-DF2 relaxation of a slab in our DFT code (64 atoms): 29 s on 16 vCPUs (AMD EPYC).", "rev-vdW-DF2 single point on a slab in our DFT code, with a search for lower electronic states, 3 runs (64 to 81 atoms): 18 to 909 s each on 16 vCPUs (AMD EPYC, Intel Xeon).", "r²SCAN+rVV10 single point on a slab in our DFT code, with a search for lower electronic states, 2 runs (64 to 81 atoms): 115 to 244 s each on 16 vCPUs (AMD EPYC, Intel Xeon).", "optB88-vdW single point on a slab in our DFT code, with a search for lower electronic states, 2 runs (64 to 81 atoms): 35 to 145 s each on 16 vCPUs (AMD EPYC, Intel Xeon).", "RPBE single point on a slab in our DFT code, with a search for lower electronic states, 2 runs (64 to 81 atoms): 31 to 53 s each on 16 vCPUs (AMD EPYC).", "searches for saddles and their ends with a learned potential, and not DFT (81 atoms): 38 s on one shared H100.", "rev-vdW-DF2 force constants of an adsorbate by finite differences in our DFT code, 3 runs (81 atoms): 497 to 1,722 s each on 16 vCPUs (AMD EPYC, Intel Xeon)."]}